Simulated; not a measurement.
{"formula": "Tl3BS3", "space_group": "P2_1/m", "property": "point defect", "of": {"defect": "Tl on S's site", "site": ["S", "2e", 0.3252, 0.25, 0.5713]}, "method": {"name": "HSE06 supercell at one k-point, with the atoms held where r²SCAN left them after a search in PBEsol, and corrected for its size", "program": "VASP 6.6.1, with our DFT code for the band gap and the permittivities, and pydefect 0.10.1 for the correction"}, "notes": ["The remaining notes are on the crystal's structure and ground state.", "The gap in r²SCAN is typically 20 to 30% too narrow, by our tests.", "With spin–orbit coupling a gap in r²SCAN is usually too narrow, so it needn't be nearer the real one than the gap without."], "caution": "Some of these results are doubtful; see the notes after them.", "structure": {"cell": {"a": 5.581, "b": 9.807, "c": 6.716, "beta": 97.71}, "sites": [["Tl", "2e", 0.1675, 0.25, 0.0168], ["Tl", "4f", 0.2772, 0.5517, 0.6728], ["B", "2e", 0.6102, 0.25, 0.7393], ["S", "2e", 0.3252, 0.25, 0.5713], ["S", "4f", 0.2497, 0.5881, 0.178]], "relaxed_in": "r²SCAN", "starting_structure": "a measured one from the Crystallography Open Database"}, "values": {"host_band_gap_eV": 1.76, "stable_charges": [3, 1, -1], "further_charges_may_be_stable": true, "transition_levels": [{"charges": "+3/+1", "above_valence_band_eV": 1.09, "below_conduction_band_eV": 0.67}, {"charges": "+1/-1", "above_valence_band_eV": 1.58, "below_conduction_band_eV": 0.18}]}, "ground_state": {"method": "r²SCAN", "program": "our DFT code", "energy_above_hull_meV_per_atom": 0, "magnetic_order": "none"}, "notes_on_the_results": {"notes": ["Charges from +3 to −3 were calculated, in a supercell of 56 atoms whose images lie 11.9 Å apart. There, at one mean-value k-point, away from Γ, VASP relaxed 23 defect structures with PBEsol, and then, with r²SCAN, the best at each charge that the defect held. A relaxation stops, often at its first step in the second functional, once it is predicted to gain under 4 meV more in the first or 8 meV in the second, and that gain is counted. One that runs out of steps may have up to 50 meV left. The size correction (after Kumagai and Oba) uses a static permittivity of 22 to 26 by axis. Of two sites it is on the one that is lowest at a charge of −3, by 0.13 eV in PBEsol. Its other charges were started only there, and on another site its levels may differ.", "VASP then ran HSE06 on six of the defect's structures and on the perfect cell, with the atoms held. Those are the states that were stable in r²SCAN or might become so, and the hybrid hasn't tested any other charge. The valence-band top is the perfect cell's highest level, moved by r²SCAN's step from its k-point to the true top, and the gap of 1.8 eV is HSE06's by our DFT code. These values leave out spin–orbit coupling, which narrows the ground state's gap by 0.13 eV.", "As the Fermi level rises through the gap, the defect's charge goes from +3 to +1, then −1. (+3/+1) lies 1.09 eV above the valence-band top and 0.67 eV below the conduction-band bottom. It takes more than one electron at once (negative U), and there the charge +2 lies 0.18 eV higher. (+1/−1) lies 1.58 eV above the valence-band top and 0.18 eV below the conduction-band bottom. It takes more than one electron at once, but there the charge 0 lies 0.07 eV higher, so near that a negative U isn't shown.", "Counting from the valence-band top, the study from r²SCAN's energies, in the same gap, has (+3/+1) at 1.03 eV; (+1/−1) at 1.53 eV.", "At a charge of −1, it has 1 B at 2.39 Å and 2 Tl at 3.15 to 3.41 Å, where S had 1 B at 1.82 Å, and lies 0.9 Å off the site. At a charge of +1, it has 2 B at 2.53 to 3.27 Å and 4 Tl at 3.49 Å, where S had 1 B at 1.82 Å and 1 Tl at 3.23 Å, and lies 0.9 Å off the site. At a charge of +3, it has 4 S at 3.10 to 3.65 Å, 2 B at 3.19 to 3.23 Å and 6 Tl at 3.51 to 3.73 Å, where S had 1 B at 1.82 Å, 4 Tl at 3.06 to 3.71 Å and 2 S at 3.15 Å, and lies 0.9 Å off the site, and 3 Tl atoms have moved 0.6 to 0.7 Å away from the defect's site.", "No charge more positive than +3 was calculated, though it may reach one, so a level may be missing. Only the nearest neighbours are listed, so longer bonds may be left out."], "on_the_method": {"known_error": "This sort of defect wasn't checked systematically, but donors' levels deeper than 0.1 eV were 0.3 eV from measured ones on average, and anion vacancies' 0.5 eV."}}, "run_times": {"this_property": ["Our DFT code, r²SCAN single point (14 atoms, 36 k-points): 4 s on 4 vCPUs (AMD EPYC).", "Our DFT code, r²SCAN single point (14 atoms, 120 k-points): 9 s on 16 vCPUs (Intel Xeon).", "Our DFT code, HSE06 single point with band energies (14 atoms, 32 k-points, bands at 6 k-points): 3.9 min on 16 vCPUs (Intel Xeon).", "Our DFT code, r²SCAN single point with band energies (14 atoms, 72 k-points, bands at 4 k-points): 10 s on 4 vCPUs (AMD EPYC).", "Our DFT code, r²SCAN DFPT Γ-point phonons, permittivity and Born charges with their ground state (14 atoms, 40 k-points, further k-points of its own for the field's response): 85 s on 16 vCPUs (AMD EPYC).", "Our DFT code, r²SCAN DFPT Γ-point phonons with their ground state (14 atoms, 168 k-points): 70 s on 16 vCPUs (AMD EPYC).", "pydefect, finite-size charge corrections, 31 runs: 1 to 4 s each on 4 vCPUs (AMD EPYC), summing to 88 s.", "Its runs, timed or not, include those on the perfect crystal, and the semilocal search for the defect's structures."]}}